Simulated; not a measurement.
{"series": "Capture at the levels of C_N–v_N in wurtzite AlN", "what_changes": "the charge", "about": "These values are gathered from the members' own records, and the series may have further members that aren't given here. A pair of members is compared in the methods that have both. The methods disagree on it if two put it in opposite orders, each by more than any stated margin, and it's otherwise too close to tell if one is within that margin. Signs are counted likewise. A percentage is null where the mean size is within the margin. Agreement between methods doesn't show that they're right.", "quantities": [{"quantity": "the level above the valence band, in eV", "methods_and_checks": ["DFT, in supercells of 120 to 224 sites, with the screened hybrid HSE06, r²SCAN with 1/ε∞ of exact exchange (DD-r²SCAN), the middle-range hybrid HISS and plain r²SCAN. Each has its own band edges and its own curves, along the line between the two charges' minima. A small v is a vacancy. HSE06's levels passed their lab check, missing 55 measured ones, mostly in Si, Ge and GaN, by 0.13 eV on average (10% of the gap), while HISS's and r²SCAN's failed it. HSE06's differences within a host missed by 0.14 eV, nearly their own mean size, its only three in oxides were about 0.4 eV too shallow, and no gate oxide or silicon nitride was checked."], "members": [{"member": "(+3/+2)", "note": "It's outside the gap in r²SCAN.", "HSE06": 0.14, "DD-r²SCAN": 0.68, "HISS": 0.61, "r²SCAN": -0.31}, {"member": "(+2/+1)", "HSE06": 1.45, "DD-r²SCAN": 1.91, "HISS": 1.96, "r²SCAN": 0.81}, {"member": "(+1/0)", "HSE06": 1.5, "DD-r²SCAN": 2.09, "HISS": 2.02, "r²SCAN": 1.01}, {"member": "(0/-1)", "note": "Its own record has further notes.", "HSE06": 4.62, "DD-r²SCAN": 5.13, "HISS": 5.21, "r²SCAN": 4.0}, {"member": "(-1/-2)", "note": "Its own record has further notes.", "HSE06": 5.16, "DD-r²SCAN": 5.86, "HISS": 5.81, "r²SCAN": 4.69}], "agreement": {"margin": 0.03, "all methods": {"on_each_member's_sign": {"agree": 4}, "on_each_pair's_order": {"agree": 10, "disagree": 0}}, "DD-r²SCAN against HSE06": {"on_each_member's_sign": {"agree": 5, "disagree": 0}, "on_each_pair's_order": {"agree": 10, "disagree": 0}, "mean_difference": 0.56, "mean_absolute_difference_as_percent_of_the_mean_size": 21.8, "mean_absolute_difference_in_changes_between_members_as_percent_of_their_mean_size": 4.2}, "HISS against HSE06": {"on_each_member's_sign": {"agree": 5, "disagree": 0}, "on_each_pair's_order": {"agree": 10, "disagree": 0}, "mean_difference": 0.548, "mean_absolute_difference_as_percent_of_the_mean_size": 21.3, "mean_absolute_difference_in_changes_between_members_as_percent_of_their_mean_size": 3.3}, "r²SCAN against HSE06": {"on_each_member's_sign": {"agree": 4}, "on_each_pair's_order": {"agree": 10, "disagree": 0}, "mean_difference": -0.534, "mean_absolute_difference_as_percent_of_the_mean_size": 20.7, "mean_absolute_difference_in_changes_between_members_as_percent_of_their_mean_size": 4.0}}}, {"quantity": "the mean of the two charges' relaxation energies, in eV", "methods_and_checks": ["DFT, in supercells of 120 to 224 sites, with the screened hybrid HSE06, r²SCAN with 1/ε∞ of exact exchange (DD-r²SCAN), the middle-range hybrid HISS and plain r²SCAN. Each has its own band edges and its own curves, along the line between the two charges' minima. A small v is a vacancy. These missed their lab check: 20 in HSE06, mostly in GaN, were too large by 0.17 eV on average (53% of their mean), as an offset and not a factor, though changes within a host were good to 28%."], "members": [{"member": "(+3/+2)", "note": "r²SCAN's rests on an extended curve.", "HSE06": 0.77, "DD-r²SCAN": 0.83, "HISS": 0.88, "r²SCAN": 0.69}, {"member": "(+2/+1)", "HSE06": 1.08, "DD-r²SCAN": 1.13, "HISS": 1.18, "r²SCAN": 1.02}, {"member": "(+1/0)", "HSE06": 0.88, "DD-r²SCAN": 0.94, "r²SCAN": 0.83}, {"member": "(0/-1)", "note": "Its own record has further notes.", "HSE06": 0.92, "DD-r²SCAN": 0.97, "r²SCAN": 0.9}, {"member": "(-1/-2)", "note": "Its own record has further notes.", "HSE06": 0.8, "DD-r²SCAN": 0.84, "HISS": 0.87, "r²SCAN": 0.78}]}, {"quantity": "the classical barrier to capturing an electron, in eV, where the level is in the gap and the curves give one under 2.5", "methods_and_checks": ["DFT, in supercells of 120 to 224 sites, with the screened hybrid HSE06, r²SCAN with 1/ε∞ of exact exchange (DD-r²SCAN), the middle-range hybrid HISS and plain r²SCAN. Each has its own band edges and its own curves, along the line between the two charges' minima. A small v is a vacancy. These missed their lab check: half of 16 in HSE06 were 0.12 to 2.3 eV where the measured activation energy is under 0.09, so a high one doesn't show that the real capture is slow."], "members": [{"member": "(+3/+2)", "note": "HSE06's is over 2.5."}, {"member": "(+2/+1)", "note": "HSE06's is over 2.5."}, {"member": "(+1/0)"}, {"member": "(0/-1)", "note": "Its own record has further notes. HSE06's, DD-r²SCAN's and HISS's rest on an extended curve.", "HSE06": 0.0, "DD-r²SCAN": 0.09, "HISS": 0.05, "r²SCAN": 0.0}, {"member": "(-1/-2)", "note": "Its own record has further notes.", "HSE06": 0.04, "DD-r²SCAN": 0.0, "HISS": 0.0}]}, {"quantity": "the classical barrier to capturing a hole, in eV, where the level is in the gap and the curves give one under 2.5", "methods_and_checks": ["DFT, in supercells of 120 to 224 sites, with the screened hybrid HSE06, r²SCAN with 1/ε∞ of exact exchange (DD-r²SCAN), the middle-range hybrid HISS and plain r²SCAN. Each has its own band edges and its own curves, along the line between the two charges' minima. A small v is a vacancy. These missed their lab check: half of 16 in HSE06 were 0.12 to 2.3 eV where the measured activation energy is under 0.09, so a high one doesn't show that the real capture is slow."], "members": [{"member": "(+3/+2)", "DD-r²SCAN": 0.01, "HISS": 0.02}, {"member": "(+2/+1)", "HSE06": 0.06, "r²SCAN": 0.01}, {"member": "(+1/0)", "note": "DD-r²SCAN's and HISS's rest on an extended curve.", "r²SCAN": 0.04}, {"member": "(0/-1)", "note": "Its own record has further notes. HSE06's is over 2.5."}, {"member": "(-1/-2)", "note": "Its own record has further notes. HSE06's is over 2.5."}]}]}